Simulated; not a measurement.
{"material": "amorphous SiO₂/largely crystalline HfO₂ with an oxide layer of 50% Ti and 50% U", "family": "dipole layers between amorphous silica and largely crystalline hafnia", "design": {"dopant": "U", "codopant": "Ti", "share": 50}, "added_cations_1e14_per_cm2": {"Ti": 3.63, "U": 3.63}, "method": "Learned potentials made this structure. NEP89 quenched the two films, and PET-MAD relaxed them, and then, with every mass set to 25 u, melted the middle of the stack at 5000 K, held it at 3200 K for 4.5 ps, cooled it to 1400 K in 9 ps and then to 100 K, and relaxed it. r²SCAN at 500 eV (PAW, Γ point, dipole correction) then relaxed it for up to 12 steps, towards 0.12 eV/Å. Atoms tagged 0 stayed where the potentials put them, and those tagged 2 moved as one body. The undoped stacks' and crystalline oxides' values were calculated beforehand in the DFT code, with the same PAW files. A threshold shift is the vacuum step of a blank, which is the same stack with a layer of HfO₂, less this stack's.", "check_against_measurements": "This method missed its check: for six elements, differences between mean shifts were 0.32 V off, where 0.25 was allowed and predicting no change gives 0.44. That supports a large change's direction, and not its size. The other quantities are unchecked. Measured with Ti alone, in other stacks: about +0.25 V for 1 nm of its oxide (Maeng et al., Applied Physics Letters 96, 082905, 2010). No measured shift was compared for U.", "limits": "There is no silicon channel, gate metal or fixed charge, and the layer was put at the interface by hand. The potentials have no explicit long-range electrostatics. PET-MAD's energies favour large dipoles more than r²SCAN's do, so it probably exaggerates differences between layers. The slab's free faces can set its gap. The melt's height is fixed by an assumed volume for each oxide, which the added thickness mostly repeats.", "note": "This is one small glass. Its step scatters from glass to glass by 0.6 to 1.2 V, depending on the layer, so only the mean of many is a prediction. A state's shares are as the DFT code divides it among the atoms, and another division would give other shares.", "zero_of_the_shifts": "The blank only adds HfO₂ to HfO₂, which should shift nothing, yet its vacuum step lies 0.26 ± 0.05 V from that of the stack with no layer, for an unknown cause. So the zero of these shifts is unsure by about that much, and those from the blank were mostly more negative than the measured ones. This layer's mean shift is negative from the blank and positive from the stack with no layer, so the calculation doesn't show which way it moves a threshold.", "threshold_shift_of_all_cells_V": {"mean": -0.193, "standard_error": 0.068, "cells": 116, "mean_from_the_stack_with_no_layer": 0.072}, "r2SCAN": {"vacuum_step_hafnia_less_silica_eV": -1.437, "slab_gap_eV": 1.773, "highest_filled_state_shares": {"O": 0.93, "Si": 0.01, "Hf": 0.03, "Ti": 0.0, "U": 0.02}, "lowest_empty_state_shares": {"O": 0.08, "Si": 0.0, "Hf": 0.0, "Ti": 0.0, "U": 0.92}, "threshold_shift_V": -0.063, "largest_force_left_eV_per_angstrom": 0.387, "dopants": {"Ti": {"effective_coordination_number": 3.99, "oxygen_bond_angstrom": 1.83, "share_of_its_oxygens_on_Si": 0.67, "share_of_its_oxygens_on_Hf": 0.27}, "U": {"effective_coordination_number": 4.12, "oxygen_bond_angstrom": 1.991, "share_of_its_oxygens_on_Si": 0.25, "share_of_its_oxygens_on_Hf": 0.44}}, "Si_O_Si_bridges": 38, "oxygens_on_one_Si": 21, "O_O_bonds": 0}, "structure_from_the_learned_potentials": {"cell_angstrom": [10.5, 10.5, 30.0], "elements": "O Si O O O O Si O O O Si O O O Si O O Si O Si O Si O O O Si O Si Si O Si Si O O O O Si O O O O O Si O O O O O Si Si Si Si O O O O O O O O Si O O Si Si Si O O Si O Si O O Hf O Hf Hf Hf Hf O Hf O Hf Hf O O Hf O Hf O Hf O Hf O O Hf O O O Hf O Hf O O O O O O O O O O Hf O O O O O O O O O O O Hf Hf Hf O Hf O O Hf O O O O Hf O Hf O Hf O O O O O Ti O U O U O O O Ti O O O O O O O O U Ti O Ti O O O O U", "tags": "0101000010011010010001010111010000100011110111101101010110111110100100111122112212211212121122221111122122211221212221111222122111121211122221211111111111111111111111111111", "positions_angstrom": [[2.121, 7.28, 5.323], [6.662, 8.373, 9.995], [10.264, 1.556, 8.058], [6.296, 2.859, 12.667], [2.691, 8.242, 7.812], [8.355, 8.876, 6.877], [4.831, 10.38, 6.207], [0.05, 10.174, 6.097], [7.523, 0.05, 12.399], [6.27, 8.581, 8.445], [0.687, 0.964, 6.834], [3.049, 8.361, 11.939], [1.329, 2.386, 9.992], [10.127, 7.461, 5.694], [2.115, 7.131, 11.438], [0.096, 8.623, 8.11], [5.405, 4.219, 6.473], [6.268, 5.4, 9.992], [1.073, 3.748, 7.663], [0.381, 2.865, 8.817], [3.674, 9.359, 5.628], [8.733, 3.826, 10.618], [3.021, 3.514, 5.8], [6.972, 6.816, 10.254], [0.8, 4.905, 5.339], [5.7, 4.339, 12.778], [6.636, 5.24, 13.726], [3.042, 4.368, 12.194], [0.868, 6.426, 5.907], [5.472, 4.976, 11.308], [1.425, 3.586, 6.087], [3.498, 0.993, 8.429], [4.831, 1.484, 5.732], [4.603, 10.494, 7.799], [4.845, 9.949, 13.334], [6.742, 6.724, 6.716], [9.913, 8.779, 6.648], [4.023, 2.496, 8.031], [3.332, 0.789, 10.019], [0.864, 6.806, 12.452], [9.297, 7.396, 15.361], [8.514, 2.331, 11.184], [6.857, 8.356, 6.959], [2.96, 5.752, 11.35], [10.091, 10.092, 11.922], [7.422, 4.307, 9.814], [5.444, 8.864, 10.943], [1.055, 6.288, 7.525], [4.278, 5.934, 19.382], [8.632, 8.587, 14.478], [1.317, 7.613, 8.415], [0.191, 6.643, 15.69], [0.813, 2.128, 5.684], [0.978, 0.936, 14.934], [2.126, 0.716, 7.577], [1.516, 4.119, 12.729], [1.77, 1.17, 12.255], [6.137, 9.443, 5.963], [8.077, 9.085, 10.366], [1.463, 7.415, 9.992], [4.605, 8.725, 12.328], [9.837, 3.874, 9.464], [4.566, 0.923, 17.334], [5.452, 5.758, 7.086], [8.611, 9.46, 11.838], [3.242, 7.932, 6.295], [4.287, 6.706, 6.479], [3.885, 1.243, 14.992], [4.372, 2.923, 6.488], [5.309, 5.519, 8.693], [2.47, 1.809, 10.957], [9.54, 6.746, 19.264], [1.907, 3.236, 16.315], [9.482, 1.086, 15.943], [2.519, 3.453, 22.656], [4.27, 4.867, 23.142], [0.924, 6.04, 19.24], [9.64, 3.474, 20.424], [4.269, 10.114, 23.155], [6.024, 5.979, 22.862], [5.976, 8.555, 20.61], [9.518, 3.449, 22.66], [0.769, 4.864, 23.142], [2.467, 8.603, 20.507], [2.841, 5.088, 19.135], [2.519, 0.727, 22.859], [9.437, 8.34, 20.572], [4.268, 8.74, 24.627], [0.665, 0.698, 19.46], [7.765, 3.492, 24.615], [4.344, 0.753, 19.346], [0.85, 2.2, 20.794], [9.52, 2.198, 24.244], [2.518, 8.701, 22.672], [4.266, 3.495, 24.613], [0.77, 10.112, 23.155], [6.378, 1.86, 19.493], [4.25, 7.265, 20.444], [9.568, 9.703, 19.124], [3.098, 7.83, 16.816], [0.12, 5.255, 14.805], [7.771, 4.865, 23.145], [0.769, 6.299, 24.673], [7.499, 7.28, 20.479], [4.27, 1.056, 24.672], [6.016, 3.454, 22.658], [6.017, 8.702, 22.672], [0.355, 3.95, 18.69], [6.874, 1.289, 14.723], [0.77, 1.055, 24.674], [0.772, 3.493, 24.613], [5.921, 9.812, 19.061], [2.52, 7.446, 24.251], [5.711, 5.074, 19.204], [7.775, 6.298, 24.676], [9.519, 0.722, 22.864], [6.021, 0.727, 22.862], [7.299, 7.812, 17.858], [9.227, 4.75, 11.879], [9.177, 1.72, 19.642], [4.233, 4.712, 21.046], [9.521, 5.977, 22.858], [9.518, 8.698, 22.671], [4.269, 6.3, 24.671], [5.935, 3.509, 20.558], [7.768, 10.112, 23.157], [6.02, 2.203, 24.243], [2.53, 9.838, 16.576], [2.524, 3.374, 20.421], [7.803, 4.242, 21.059], [0.756, 9.863, 21.05], [2.52, 2.203, 24.241], [2.524, 10.148, 19.233], [2.518, 5.979, 22.857], [4.777, 8.858, 15.968], [0.166, 5.896, 17.155], [7.755, 0.367, 19.038], [7.77, 1.053, 24.677], [9.521, 7.445, 24.251], [0.77, 8.74, 24.627], [6.021, 7.448, 24.253], [4.266, 9.843, 21.045], [7.765, 8.739, 24.629], [1.488, 7.53, 15.634], [5.16, 7.426, 13.181], [4.434, 6.845, 18.008], [0.304, 0.7, 13.231], [0.846, 7.374, 20.815], [7.64, 6.132, 18.36], [3.42, 3.06, 11.325], [5.601, 0.019, 15.312], [9.489, 9.936, 14.658], [9.419, 1.865, 13.694], [0.785, 4.745, 20.98], [0.138, 5.225, 12.943], [0.394, 1.009, 17.425], [2.563, 2.04, 18.808], [8.282, 4.429, 18.609], [7.096, 8.705, 14.976], [6.702, 5.724, 16.351], [4.216, 2.24, 20.724], [4.168, 4.423, 13.37], [2.03, 7.628, 18.594], [5.772, 6.708, 14.969], [7.761, 1.783, 12.755], [7.963, 0.453, 17.065], [0.305, 3.973, 16.823], [7.731, 9.817, 21.001], [9.431, 3.075, 16.232], [3.908, 6.453, 15.47], [8.583, 8.194, 12.889], [2.482, 1.257, 16.487]]}, "structure_after_r2SCAN": {"cell_angstrom": [10.5, 10.5, 30.0], "elements": "O Si O O O O Si O O O Si O O O Si O O Si O Si O Si O O O Si O Si Si O Si Si O O O O Si O O O O O Si O O O O O Si Si Si Si O O O O O O O O Si O O Si Si Si O O Si O Si O O Hf O Hf Hf Hf Hf O Hf O Hf Hf O O Hf O Hf O Hf O Hf O O Hf O O O Hf O Hf O O O O O O O O O O Hf O O O O O O O O O O O Hf Hf Hf O Hf O O Hf O O O O Hf O Hf O Hf O O O O O Ti O U O U O O O Ti O O O O O O O O U Ti O Ti O O O O U", "tags": "0101000010011010010001010111010000100011110111101101010110111110100100111122112212211212121122221111122122211221212221111222122111121211122221211111111111111111111111111111", "positions_angstrom": [[2.121, 7.28, 5.323], [6.677, 8.274, 9.996], [10.264, 1.556, 8.058], [6.226, 3.036, 12.704], [2.691, 8.242, 7.812], [8.355, 8.876, 6.877], [4.831, 10.38, 6.207], [0.05, 10.174, 6.097], [7.247, 0.007, 12.4], [6.27, 8.581, 8.445], [0.687, 0.964, 6.834], [2.895, 8.421, 11.762], [1.367, 2.54, 10.004], [10.127, 7.461, 5.694], [1.983, 7.13, 11.427], [0.096, 8.623, 8.11], [5.405, 4.219, 6.473], [6.254, 5.359, 9.988], [1.073, 3.748, 7.663], [0.381, 2.865, 8.817], [3.674, 9.359, 5.628], [8.648, 3.703, 10.612], [3.021, 3.514, 5.8], [7.08, 6.721, 10.114], [0.8, 4.905, 5.339], [5.646, 4.514, 12.81], [6.455, 5.444, 13.859], [2.901, 4.408, 12.36], [0.868, 6.426, 5.907], [5.438, 5.158, 11.351], [1.425, 3.586, 6.087], [3.498, 0.993, 8.429], [4.831, 1.484, 5.732], [4.603, 10.494, 7.799], [4.601, 9.927, 13.24], [6.742, 6.724, 6.716], [9.913, 8.779, 6.648], [4.023, 2.496, 8.031], [3.313, 0.864, 10.039], [0.715, 6.895, 12.42], [8.498, 7.206, 15.726], [8.518, 2.236, 11.29], [6.857, 8.356, 6.959], [2.836, 5.749, 11.455], [9.854, 10.027, 12.284], [7.259, 4.118, 9.902], [5.426, 8.627, 10.979], [1.055, 6.288, 7.525], [3.39, 5.948, 19.492], [8.016, 8.47, 14.8], [1.317, 7.613, 8.415], [-0.546, 6.466, 15.794], [0.813, 2.128, 5.684], [0.571, 0.762, 14.859], [2.126, 0.716, 7.577], [1.408, 4.193, 12.962], [1.605, 1.213, 12.201], [6.137, 9.443, 5.963], [8.043, 8.967, 10.553], [1.378, 7.312, 9.962], [4.428, 8.668, 12.26], [9.699, 3.757, 9.409], [3.663, 0.986, 17.484], [5.452, 5.758, 7.086], [8.379, 9.382, 12.082], [3.242, 7.932, 6.295], [4.287, 6.706, 6.479], [3.476, 1.148, 15.003], [4.372, 2.923, 6.488], [5.309, 5.519, 8.693], [2.433, 1.867, 10.987], [8.719, 6.968, 19.042], [1.269, 3.128, 16.283], [8.514, 1.129, 15.96], [1.592, 3.498, 22.727], [3.343, 4.912, 23.213], [0.022, 6.072, 19.247], [8.716, 3.513, 20.557], [3.342, 10.159, 23.226], [5.097, 6.024, 22.933], [5.089, 8.599, 20.676], [8.591, 3.494, 22.731], [-0.158, 4.91, 23.213], [1.544, 8.631, 20.558], [1.935, 5.128, 19.218], [1.592, 0.772, 22.93], [8.585, 8.448, 20.57], [3.341, 8.786, 24.698], [-0.243, 0.783, 19.503], [6.839, 3.537, 24.686], [3.428, 0.821, 19.535], [-0.053, 2.199, 20.908], [8.593, 2.244, 24.315], [1.592, 8.746, 22.743], [3.339, 3.54, 24.684], [-0.156, 10.158, 23.226], [5.439, 1.912, 19.613], [3.365, 7.329, 20.492], [8.667, 9.828, 19.118], [2.319, 7.846, 16.869], [-0.577, 5.397, 14.577], [6.844, 4.91, 23.216], [-0.158, 6.344, 24.744], [6.652, 7.354, 20.408], [3.343, 1.101, 24.743], [5.09, 3.5, 22.729], [5.09, 8.747, 22.743], [-0.433, 3.862, 18.925], [6.493, 1.153, 14.674], [-0.157, 1.1, 24.745], [-0.155, 3.538, 24.684], [5.019, 9.862, 19.143], [1.593, 7.491, 24.322], [4.86, 5.132, 19.296], [6.848, 6.344, 24.747], [8.592, 0.767, 22.935], [5.095, 0.772, 22.933], [6.25, 7.762, 17.774], [9.138, 4.735, 11.773], [8.259, 1.794, 19.708], [3.324, 4.806, 21.089], [8.594, 6.022, 22.929], [8.591, 8.744, 22.742], [3.343, 6.345, 24.742], [5.017, 3.569, 20.654], [6.841, 10.158, 23.228], [5.093, 2.248, 24.314], [1.701, 9.84, 16.757], [1.566, 3.428, 20.502], [6.868, 4.3, 21.142], [-0.212, 9.897, 21.082], [1.594, 2.248, 24.312], [1.6, 10.214, 19.349], [1.591, 6.024, 22.928], [4.004, 8.949, 15.936], [-0.42, 5.555, 17.14], [6.826, 0.457, 19.127], [6.843, 1.099, 24.748], [8.594, 7.49, 24.322], [-0.157, 8.785, 24.698], [5.094, 7.493, 24.324], [3.369, 9.888, 21.117], [6.838, 8.784, 24.7], [0.689, 7.456, 15.788], [4.693, 7.365, 13.236], [3.522, 6.811, 18.069], [0.089, 0.915, 13.18], [-0.087, 7.41, 20.835], [6.795, 6.176, 18.405], [3.344, 3.087, 11.537], [5.069, -0.037, 15.284], [8.79, 9.789, 15.238], [8.984, 1.79, 13.869], [-0.162, 4.822, 21.064], [-0.038, 5.317, 12.88], [-0.462, 1.353, 17.403], [1.691, 2.084, 18.897], [7.565, 4.53, 18.761], [6.407, 8.601, 15.053], [5.766, 5.496, 16.466], [3.28, 2.318, 20.864], [4.115, 4.574, 13.468], [1.175, 7.661, 18.657], [5.087, 6.569, 15.02], [7.502, 1.742, 12.762], [6.989, 0.625, 17.143], [-0.394, 3.572, 17.104], [6.838, 9.872, 21.05], [8.663, 3.174, 16.219], [3.2, 6.522, 15.465], [8.243, 8.182, 13.192], [1.857, 1.23, 16.544]]}, "run_times": ["melt and quench of 2 cells with the learned potential PET-MAD, 64 runs (172 atoms): 2,239 to 7,518 s each on 4 vCPUs (AMD EPYC, Intel Xeon).", "r²SCAN relaxation, 127 runs (172 atoms): 419 to 7,161 s each on 16 vCPUs (AMD EPYC, Intel Xeon).", "HSE06 single point, 3 runs (172 atoms): 728 to 854 s each on 16 vCPUs (AMD EPYC)."]}